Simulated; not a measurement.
{"formula": "CsNaHg2F8", "space_group": "P-1", "property": "orbital make-up of the electronic states", "method": {"name": "r²SCAN, with Löwdin's projections of the states", "program": "our DFT code", "known_error": "In our tests on 61 crystals, our DFT code and VASP agreed within 0.05 eV on a centre and 1 point on a share nine times in ten, but another choice of orbitals often changes a share by 10 to 60% of itself, and typically moves a centre by 0.1 eV, or by 0.3 for an early metal's d and 0.7 for a metal's p."}, "notes": ["Our DFT code projects the states on free atoms' orbitals, made orthogonal by Löwdin's method, and our own script averages over energy, so counts and shares are approximate.", "A shell's centre is the mean energy of the middle 80% of its filled states, over all its element's atoms, and its marks are the means around their 10% and 90% points. Its count includes its share of the bonds, so a formally empty shell has one too.", "What a shell has below the lowest energy that is counted, as in the 2s bands of N, O and F, is left out, so its count can be short.", "Energies are from the valence-band top, and states are counted down to −12 eV, or −17 for Cs 5p and Hg 5d. A shell may have gaps between its marks, so its centre is a mean and needn't be a level. Weight in a distant band can pull a mark far out, and the centre too.", "The shares of the highest filled and the lowest empty state are means over any states that are degenerate with them. Those within 0.3 eV can differ, since a flatter band nearby can outweigh that state.", "The rest of the states lies in shells that aren't named, such as most elements' outer s, or in no orbital, as between the atoms. Most metals' empty p shells aren't projected on, so their neighbours' counts and shares take in part of that weight.", "The empty d shell of Cs isn't projected on, so the other atoms' shares take in part of that weight.", "These states are calculated without spin–orbit coupling, which would split Cs 5p and Hg 5d.", "The remaining notes are on the crystal's structure and ground state.", "r²SCAN can choose the wrong magnetic order, or give one to a crystal that really has none."], "values": {"filled_shells": {"Cs 5p": {"electrons_per_atom": 6.0, "centre_eV": -5.23, "lower_mark_eV": -5.9, "upper_mark_eV": -4.1}, "Hg 5d": {"electrons_per_atom": 9.5, "centre_eV": -5.2, "lower_mark_eV": -6.4, "upper_mark_eV": -1.9}, "F 2p": {"electrons_per_atom": 5.6, "centre_eV": -2.26, "lower_mark_eV": -4.9, "upper_mark_eV": -1.2}}, "shares_within_0.3_eV_of_the_valence_band_top_percent": {"F 2p": 67, "Hg 5d": 31, "the rest": 2}, "shares_within_0.3_eV_of_the_conduction_band_bottom_percent": {"F 2p": 65, "Hg 5d": 33, "the rest": 2}, "shares_of_the_highest_filled_state_percent": {"F 2p": 68, "Hg 5d": 31, "the rest": 2}, "shares_of_the_lowest_empty_state_percent": {"F 2p": 64, "Hg 5d": 34, "the rest": 2}}, "structure": {"cell": {"a": 3.959, "b": 5.479, "c": 9.863, "alpha": 93.96, "beta": 88.46, "gamma": 96.65}, "sites": [["Cs", "1a", 0, 0, 0], ["Na", "1b", 0, 0, 0.5], ["Hg", "2i", 0.5073, 0.5187, 0.3049], ["F", "2i", 0.0663, 0.284, 0.3248], ["F", "2i", 0.0628, 0.2371, 0.7263], ["F", "2i", 0.4484, 0.7414, 0.4797], ["F", "2i", 0.4391, 0.6487, 0.8843]], "relaxed_in": "r²SCAN", "starting_structure": "a calculated one from the Alexandria database"}, "ground_state": {"method": "r²SCAN", "program": "our DFT code", "energy_above_hull_meV_per_atom": 36, "magnetic_order": "antiferromagnetic"}, "notes_on_the_results": {"notes": ["The highest energy at which Cs 5p holds most of the states is −4.79 eV, and the next band begins 0.55 eV above that.", "The remaining notes are on the crystal's structure and ground state.", "At its size, the gap in r²SCAN is typically 20 to 40% too narrow, by our tests, and can be under half the real one."]}, "run_times": {"this_property": ["Our DFT code, r²SCAN single point with density of states (12 atoms, 144 k-points, 840-point k-mesh for the density of states, spin-polarised): 4.0 min on 16 vCPUs (Intel Xeon)."]}}